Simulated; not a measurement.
{"formula": "RbAgThTe3", "space_group": "Cmcm", "property": "orbital make-up of the electronic states", "method": {"name": "r²SCAN+rVV10, with Löwdin's projections of the states", "program": "our DFT code", "known_error": "In our tests on 61 crystals, our DFT code and VASP agreed within 0.05 eV on a centre and 1 point on a share nine times in ten, but another choice of orbitals often changes a share by 10 to 60% of itself, and typically moves a centre by 0.1 eV, or by 0.3 for an early metal's d and 0.7 for a metal's p."}, "notes": ["Our DFT code projects the states on free atoms' orbitals, made orthogonal by Löwdin's method, and our own script averages over energy, so counts and shares are approximate.", "A shell's centre is the mean energy of the middle 80% of its filled states, over all its element's atoms, and its marks are the means around their 10% and 90% points. Its count includes its share of the bonds, so a formally empty shell has one too.", "Energies are from the valence-band top, and states are counted down to −12 eV, or −17 for Rb 4p, Th 6d, Te 5s and Te 5p. A shell may have gaps between its marks, so its centre is a mean and needn't be a level. Weight in a distant band can pull a mark far out, and the centre too.", "The shares of the highest filled and the lowest empty state are means over any states that are degenerate with them. Those within 0.3 eV can differ, since a flatter band nearby can outweigh that state.", "In reality the 5f states of Th are much changed by spin–orbit coupling and by correlation, which are left out, so their figures are only a rough guide.", "The rest of the states lies in shells that aren't named, such as most elements' outer s, or in no orbital, as between the atoms. Most metals' empty p shells aren't projected on, so their neighbours' counts and shares take in part of that weight.", "The d shell of Th is wide enough to take in part of the neighbours' states, so its weight in the filled states can be too high.", "The f shell of Th is empty in the free atom, so its count is mixed in from other states, and its weight in the filled states depends much on the projection.", "r²SCAN puts the empty f levels of Th too low, so their share of the lowest empty states can be too high.", "These states are calculated without spin–orbit coupling, which would split Rb 4p, Te 5p, Th 5f and Th 6d.", "The remaining notes are on the crystal's structure and ground state.", "r²SCAN+rVV10 puts Cu's and Ag's filled d levels too high, so such a compound's gap is typically 0.6 to 1.1 eV too narrow, and can close.", "With spin–orbit coupling a gap in r²SCAN+rVV10 is usually too narrow, so it needn't be nearer the real one than the gap without."], "values": {"filled_shells": {"Rb 4p": {"electrons_per_atom": 6.0, "centre_eV": -11.03, "lower_mark_eV": -11.2, "upper_mark_eV": -10.5}, "Ag 4d": {"electrons_per_atom": 9.9, "centre_eV": -3.96, "lower_mark_eV": -4.3, "upper_mark_eV": -2.3}, "Th 6d": {"electrons_per_atom": 2.5, "centre_eV": null, "lower_mark_eV": null, "upper_mark_eV": -1.1}, "Th 5f": {"electrons_per_atom": 0.6, "centre_eV": -1.0, "lower_mark_eV": -3.7, "upper_mark_eV": -0.4}, "Te 5s": {"electrons_per_atom": 1.7, "centre_eV": -10.3, "lower_mark_eV": -11.0, "upper_mark_eV": -8.5}, "Te 5p": {"electrons_per_atom": 4.6, "centre_eV": -1.79, "lower_mark_eV": -3.7, "upper_mark_eV": -0.5}}, "shares_within_0.3_eV_of_the_valence_band_top_percent": {"Te 5p": 72, "Th 5f": 12, "Ag 4d": 11, "Th 6d": 3, "the rest": 2}, "shares_within_0.3_eV_of_the_conduction_band_bottom_percent": {"Th 6d": 71, "Te 5p": 10, "Th 5f": 7, "Te 5s": 1, "Ag 4d": 1, "the rest": 11}, "shares_of_the_highest_filled_state_percent": {"Te 5p": 72, "Th 5f": 16, "Ag 4d": 11, "the rest": 1}, "shares_of_the_lowest_empty_state_percent": {"Th 6d": 72, "Te 5p": 9, "Te 5s": 2, "Ag 4d": 1, "the rest": 17}}, "structure": {"cell": {"a": 4.532, "b": 15.817, "c": 11.704}, "sites": [["Rb", "4c", 0, 0.2491, 0.25], ["Ag", "4c", 0, 0.5356, 0.25], ["Th", "4a", 0, 0, 0], ["Te", "4c", 0, 0.9283, 0.25], ["Te", "8f", 0, 0.367, 0.5509]], "relaxed_in": "r²SCAN+rVV10", "starting_structure": "a calculated one from the Open Quantum Materials Database"}, "ground_state": {"method": "r²SCAN+rVV10", "program": "our DFT code", "energy_above_hull_meV_per_atom": 0, "magnetic_order": "none"}, "notes_on_the_results": {"notes": ["Part of Th 6d lies far down, among the s bands, which pull its lower mark down to −9.1 eV, and can pull its centre too, which comes out at −2.81 eV, so neither is given as a value.", "The highest energy at which Rb 4p holds most of the states is −10.78 eV, with no empty range between that and the next filled states."]}, "run_times": {"this_property": ["Our DFT code, r²SCAN+rVV10 single point with density of states (12 atoms, 108 k-points, 845-point k-mesh for the density of states): 82 s on 16 vCPUs (Intel Xeon)."]}}